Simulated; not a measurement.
{"formula": "La2AgIn2", "space_group": "C2/m", "property": "plasma frequency and Fermi velocity", "method": {"name": "r²SCAN", "program": "The DFT code and BoltzTraP2 26.3.1", "known_error": "In our tests on 28 metals, its plasma frequencies missed the measured ones by 13% in the median and were mostly too high, most of all in the magnets Fe and FeSn, at 1.7 and 2.6 times the measured."}, "notes": ["BoltzTraP2 interpolated the bands from 1667 irreducible k-points. The sums over the Fermi surface are at 300 K, without spin–orbit coupling. The plasma frequency is Drude's, unscreened. All electrons are taken to have one mean free path λ, which isn't calculated. Correlations that make electrons heavier are left out."], "caution": "The crystal's structure or ground state is in some doubt; see the notes after the results.", "values": {"plasma_frequency_eV": 2.35, "rms_fermi_velocity_1e5_m_per_s": 2.82, "resistivity_times_mean_free_path_1e-16_ohm_m2": 27.3, "lowest_plasma_frequency_eV": 1.89, "highest_plasma_frequency_eV": 2.81, "resistivity_times_mean_free_path_along_best_axis_1e-16_ohm_m2": 20.3, "resistivity_times_mean_free_path_along_worst_axis_1e-16_ohm_m2": 38.7}, "structure": {"cell": {"a": 11.443, "b": 4.883, "c": 11.726, "beta": 117.27}, "sites": [["La", "4i", 0.0224, 0, 0.3346], ["La", "4i", 0.181, 0, 0.1077], ["Ag", "4i", 0.2743, 0, 0.6551], ["In", "4i", 0.3579, 0, 0.4351], ["In", "4i", 0.4757, 0, 0.1155]], "relaxed_in": "r²SCAN", "starting_structure": "a calculated one from the Alexandria database"}, "ground_state": {"method": "r²SCAN", "program": "dft", "energy_above_hull_meV_per_atom": 35, "magnetic_order": "none"}, "notes_on_the_results": {"notes": ["The plasma frequency is 2.81 eV along b, 2.25 at 3° from [10−1] and 1.89 at 5° from [101], with a root mean square of 2.35. On their own k-mesh, these sums have 0.77 states per eV and atom at the Fermi level.", "The resistivity times λ is 20.3 × 10⁻¹⁶ Ω m² along b, 28.8 along [10−1] and 38.7 along [101], with a harmonic mean of 27.3.", "The remaining notes are on the crystal's structure and ground state.", "The crystal's relaxation moved far from the starting structure."]}, "run_times": {"this_property": ["r²SCAN single point with band energies, 7 runs (10 atoms, 192 k-points): from 31 s (bands at 82 k-points) to 2.5 min (bands at 1,667 k-points) on 16 vCPUs, summing to 8.3 min.", "BoltzTraP2, band interpolation and Boltzmann transport, 4 runs (10 atoms, 7 bands): from 4 s (82 irreducible k-points) to 16 s (1,667 irreducible k-points) on 4 vCPUs (AMD EPYC), summing to 28 s.", "Together these used 2.2 vCPU-hours."]}}